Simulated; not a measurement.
{"material": "amorphous In₈₃Si₁₇ oxide", "nominal_atomic_percent": {"In": 32.11, "O": 61.32, "Si": 6.58}, "how_its_cells_were_made": "The learned potential PET-MAD-S 1.6 cooled 6 melts of about 100 atoms (starting temperature 3100 to 3600 K) at 73 to 230 K/ps, with its pressure corrected to DFT's, to 45% of their starting temperature, and then to 300 K in a few ps. VASP, in r²SCAN+rVV10 without spin, then relaxed each glass's atoms and volume at 0 K. Springs kept the hot anions from pairing. So fast a quench leaves more disorder than a real glass has, and the composition may really crystallise or unmix.", "cell": "Number 5 of 6. One cell's values scatter about the glass's.", "atoms_in_the_cell": {"In": 32, "O": 62, "Si": 7}, "structure": {"method": "A learned potential's quench, last relaxed in r²SCAN+rVV10 by our DFT code.", "cubic_cell_side_angstrom": 10.966, "positions_angstrom": {"In": [[9.25, 8.76, 6.54], [5.81, 7.82, 4.12], [9.37, 7.81, 10.24], [6.95, 9.06, 0.99], [5.94, 0.74, 4.97], [0.92, 9.34, 4.62], [4.89, 1.1, 0.64], [3.97, 7.06, 7.38], [3.15, 3.6, 1.29], [8.03, 5.5, 1.44], [4.43, 9.07, 9.98], [9.17, 0.76, 5.58], [3.71, 9.88, 6.01], [1.56, 7.68, 10.57], [9.09, 8.67, 3.13], [9.98, 3.71, 6.57], [0.43, 4.96, 0.75], [3.48, 9.39, 2.41], [10.22, 3.68, 3.41], [1.62, 2.12, 6.74], [2.53, 4.5, 4.81], [6.5, 10.25, 8.02], [0.61, 6.2, 7.73], [9.45, 10.76, 9.44], [5.29, 4.11, 6.69], [0.73, 2.25, 9.81], [1.15, 9.86, 7.98], [3.53, 4.59, 9.42], [5.79, 4.02, 3.33], [4.14, 1.55, 8.58], [6.93, 6.6, 8.54], [1.63, 1.51, 3.08]], "O": [[6.03, 5.25, 1.47], [10.08, 10.55, 7.47], [5.13, 0.05, 9.64], [9.76, 5.11, 8.12], [5.7, 7.47, 10.96], [5.95, 2.05, 2.2], [4.61, 10.27, 4.13], [3.08, 1.52, 1.56], [8.02, 3.44, 2.7], [5.95, 2.56, 7.94], [3.33, 3.25, 7.68], [4.94, 0.34, 6.86], [0.01, 6.42, 10.1], [9.13, 4.87, 5.01], [1.85, 3.86, 10.5], [2.4, 7.91, 3.79], [5.13, 10.07, 1.15], [3.12, 9.01, 8.06], [10.11, 3.75, 10.52], [1.77, 10.65, 6.07], [9.87, 9.91, 4.77], [10.48, 1.45, 2.56], [2.05, 0.89, 8.67], [9.89, 5.26, 2.11], [8.49, 7.56, 1.24], [7.73, 0.85, 8.82], [9.69, 9.97, 1.58], [8.02, 3.45, 9.09], [6.78, 5.82, 4.03], [10.49, 0.88, 10.87], [7.1, 5.5, 6.64], [2.44, 6.42, 8.79], [1.4, 6.7, 1.54], [4.66, 7.41, 2.37], [3.73, 5.66, 0.37], [2.4, 2.39, 4.86], [1.78, 10.43, 3.07], [8.24, 1.14, 1.25], [5.71, 8.35, 8.43], [8.22, 5.72, 10.19], [7.95, 9.48, 10.17], [7.08, 9.05, 3.08], [3.81, 4.39, 3.07], [8.3, 7.46, 5.16], [8.64, 7.73, 8.23], [3.97, 5.51, 5.9], [0.4, 8.07, 6.75], [0.1, 9.14, 9.73], [1.03, 4.53, 6.53], [7.74, 1.06, 3.9], [10.88, 7.82, 3.48], [7.51, 10.38, 6.2], [1.13, 3.48, 2.2], [4.85, 8.15, 5.85], [4.38, 2.81, 10.44], [5.67, 2.86, 5.05], [2.88, 8.98, 0.33], [1.03, 5.53, 3.92], [10.88, 2.32, 7.93], [8.27, 2.37, 6.69], [5.14, 5.54, 8.44], [10.53, 2.33, 5.05]], "Si": [[1.22, 6.92, 3.15], [9.13, 4.52, 9.5], [7.9, 5.88, 5.26], [4.96, 6.45, 1.07], [9.81, 0.58, 1.39], [7.55, 1.89, 2.5], [7.51, 2.29, 8.12]]}}, "density": {"method": "The volume that VASP's r²SCAN+rVV10 gave after the learned potential's quench.", "known_error": "It was 4% from the measured density (root mean square) in 45 oxide glasses and dense films.", "g_per_cm3": 6.12}, "thermal_conductivity": {"method": "Calculated by the harmonic theory of Allen and Feldman, in r²SCAN+rVV10 without spin, by our plane-wave PAW DFT code. That relaxed the cell's atoms again at its volume, to 0.003 eV/Å, and found its force constants by perturbation theory, at 500 eV and Γ. They were interpolated to 4×4×4 wavevectors, with the long-ranged forces of the Born charges. A mode's diffusivity sums its couplings to the others by the heat flux, and we gave that sum's delta function a Gaussian's standard deviation of 1.1 meV, which is four spacings of the lower half of the modes. The modes have Bose–Einstein statistics, and the structure is frozen at every temperature. Anharmonicity, the long free paths of sound waves, any electrons' heat and a film's interfaces are left out.", "known_error": "It usually reads low, and it failed its check on films. For about 55 bulk oxide glasses at room temperature, it gave a median 0.8 of the measured value, and 0.65 to 1.1 for eight in ten. About a quarter of those were measured as diffusivities, which we multiplied by our own heat capacities. For 19 oxide and nitride films the median was 0.8 too, but that range was 0.5 to 1.6, and it predicted the changes between one laboratory's films no better than assuming none. In–Zn and In–Ga–Zn oxides read 0.45 to 0.75, and no oxide of Hf or Zr could be checked. Other temperatures are nearly unchecked, and the cold values can be much lower still, as Si₃N₄'s was at 100 K.", "at_300_k_w_per_m_k": 0.692, "along_x_y_and_z_at_300_k_w_per_m_k": [0.717, 0.693, 0.666], "by_temperature_w_per_m_k": {"100 K": 0.408, "150 K": 0.525, "200 K": 0.603, "250 K": 0.656, "300 K": 0.692, "400 K": 0.736, "500 K": 0.76, "600 K": 0.774}}, "dielectric_response": {"method": "Perturbation theory in r²SCAN+rVV10 by our DFT code, on a shifted 2×2×2 mesh, with the ions' part from the harmonic modes at Γ. One soft mode can dominate that part in a cell.", "known_error": "These weren't themselves checked against measurements. In 356 oxide cells both constants were a median 2% above those of a method in VASP, whose static constant erred by about 25% against measured oxides. That one was 1.6 to 1.8 times too high for five of nine films with much La or Zr, and only 0.4 to 0.6 of the four highest measured constants, those of Nb₂O₅, SrTa₂O₆, LaLuO₃ and a bismuth borate.", "electronic_dielectric_constant": 4.03, "static_dielectric_constant": 14.8, "mean_born_charges_e": {"In": 3.25, "O": -2.06, "Si": 3.34}}, "notes_on_the_results": {"remarks": ["2 of the 6 melts showed Bragg peaks at first, and ended amorphous only when cooled again, faster."]}, "run_times": ["r²SCAN+rVV10 relaxation, perturbation theory with a field and Allen–Feldman sums in our DFT code (101 atoms): 656 s on 16 vCPUs (AMD EPYC)."]}